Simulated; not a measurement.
{"formula": "InS", "space_group": "Pnnm", "property": "point defect", "of": {"defect": "S vacancy"}, "method": {"name": "HSE06 supercell at one k-point, with the atoms held where r²SCAN left them after a search in PBEsol, and corrected for its size", "program": "VASP 6.6.1, with our DFT code for the band gap and the permittivities, and pydefect 0.10.1 for the correction", "known_error": "Seven anion vacancies' levels were 0.5 eV from measured ones on average."}, "notes": ["Charges from +2 to −2 were calculated, in a supercell of 48 atoms whose images lie 10.2 Å apart. There, at one mean-value k-point, away from Γ, VASP relaxed 15 defect structures with PBEsol, and then, with r²SCAN, the best at each charge that the defect held. A relaxation stops, often at its first step in the second functional, once it is predicted to gain under 4 meV more in the first or 8 meV in the second, and that gain is counted. One that runs out of steps may have up to 50 meV left. The size correction (after Kumagai and Oba) uses a static permittivity of 12.7 to 15.5 by axis.", "The remaining notes are on the crystal's structure and ground state.", "The gap in r²SCAN is typically 20 to 30% too narrow, by our tests."], "caution": "Some of these results are doubtful; see the notes after them.", "structure": {"cell": {"a": 4.703, "b": 10.658, "c": 3.964}, "sites": [["In", "4g", 0.124, 0.1194, 0], ["S", "4g", 0.0417, 0.6552, 0]], "relaxed_in": "r²SCAN", "starting_structure": "a measured one from the Crystallography Open Database"}, "values": {"host_band_gap_eV": 2.2, "stable_charges": [2, 0, -1, -2], "transition_levels": [{"charges": "+2/0", "above_valence_band_eV": 1.23, "below_conduction_band_eV": 0.97}, {"charges": "0/-1", "above_valence_band_eV": 1.77, "below_conduction_band_eV": 0.43}, {"charges": "-1/-2", "above_valence_band_eV": 1.96, "below_conduction_band_eV": 0.24}]}, "ground_state": {"method": "r²SCAN", "program": "our DFT code", "energy_above_hull_meV_per_atom": 0, "magnetic_order": "none"}, "notes_on_the_results": {"notes": ["VASP then ran HSE06 on five of the defect's structures and on the perfect cell, with the atoms held. Those are the states that were stable in r²SCAN or might become so, and the hybrid hasn't tested any other charge. The valence-band top is the perfect cell's highest level, moved by r²SCAN's step from its k-point to the true top, and the gap of 2.2 eV is HSE06's by our DFT code.", "As the Fermi level rises through the gap, the defect's charge goes from +2 to 0, then −1, then −2. (+2/0) lies 1.23 eV above the valence-band top and 0.97 eV below the conduction-band bottom. It takes more than one electron at once (negative U), and there the charge +1 lies 0.40 eV higher. (0/−1) lies 1.77 eV above the valence-band top and 0.43 eV below the conduction-band bottom. (−1/−2) lies 1.96 eV above the valence-band top and 0.24 eV below the conduction-band bottom.", "Counting from the valence-band top, the study from r²SCAN's energies, in the same gap, has (+2/0) at 1.15 eV; (0/−1) at 1.71 eV; (−1/−2) at 1.91 eV.", "At a charge of 0, its 3 nearest In (at first 2.53 to 2.56 Å away) move by 0.2 to 0.5 Å inwards. At a charge of −1, with one unpaired electron and 60% of the atoms' spin on four In, its 3 nearest In (at first 2.53 to 2.56 Å away) move by 0.2 to 0.6 Å inwards. At a charge of −2, its 3 nearest In (at first 2.53 to 2.56 Å away) move by 0.2 to 0.7 Å inwards. At a charge of +2, its 3 nearest In (at first 2.53 to 2.56 Å away) move about 0.7 Å outwards.", "That near the conduction-band bottom, and at so high a charge, (−1/−2) may not lie in the gap at all, given the error of the correction for the cell's size.", "The charge −1 is stable by only 0.09 eV, which is within this method's error, so it may not be stable at all.", "Another form of this crystal is 5 meV per atom lower, so this one may be unstable to a distortion that this supercell can't hold.", "The remaining notes are on the crystal's structure and ground state.", "Its volume ends 7% larger than in the measured structure from which it began, which is beyond the usual error."]}, "run_times": {"this_property": ["Our DFT code, r²SCAN single point (8 atoms, 48 k-points): 4 s on 4 vCPUs (AMD EPYC).", "Our DFT code, HSE06 single point with band energies (8 atoms, 64 k-points, bands at 6 k-points): 62 s on 16 vCPUs (AMD EPYC).", "Our DFT code, r²SCAN single point with band energies (8 atoms, 96 k-points, bands at 4 k-points): 6 s on 4 vCPUs (AMD EPYC).", "Our DFT code, r²SCAN DFPT Γ-point phonons, permittivity and Born charges with their ground state (8 atoms, 80 k-points, further k-points of its own for the field's response): 22 s on 16 vCPUs (AMD EPYC).", "pydefect, finite-size charge corrections, 20 runs: 2 to 3 s each on 4 vCPUs, summing to 44 s.", "Its runs, timed or not, include those on the perfect crystal, and the semilocal search for the defect's structures."]}}